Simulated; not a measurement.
{"formula": "Hf5NbRh4", "space_group": "P4/mmm", "property": "electric field gradients and quadrupole couplings", "method": {"name": "r²SCAN", "program": "dft", "known_error": "In our tests on 74 crystals, 83 quadrupole couplings of various elements lay typically 10% from the measured ones, and within 25% four times in five, though small ones can be far off."}, "notes": ["The gradients are for atoms at rest. Vzz is the tensor's principal value of largest size. A coupling is the size of eQVzz/h, for the isotope's tabulated quadrupole moment Q (Stone, IAEA, INDC(NDS)-0833, 2021). A site's number counts its element's sites in the structure's order.", "Spin–orbit coupling is left out, which can move the gradients at and beside Hf. In our tests it moved some heavy elements' by next to nothing, and Bi's in Bi₂Se₃ by over half."], "structure": {"cell": {"a": 3.306, "c": 16.195}, "sites": [["Hf", "1a", 0, 0, 0], ["Hf", "2g", 0, 0, 0.1954], ["Hf", "2g", 0, 0, 0.3923], ["Nb", "1d", 0.5, 0.5, 0.5], ["Rh", "2h", 0.5, 0.5, 0.0965], ["Rh", "2h", 0.5, 0.5, 0.2877]], "relaxed_in": "r²SCAN", "starting_structure": "a calculated one from the Alexandria database"}, "values": {"sites": {"Hf1": {"Vzz_1e21_V_per_m2": 5.67, "asymmetry": 0.0, "isotope": "177Hf", "quadrupole_coupling_size_MHz": 462, "highest_NQR_line_MHz": 99.0}, "Hf2": {"Vzz_1e21_V_per_m2": 6.88, "asymmetry": 0.0, "isotope": "177Hf", "quadrupole_coupling_size_MHz": 561, "highest_NQR_line_MHz": 120}, "Hf3": {"Vzz_1e21_V_per_m2": 2.4, "asymmetry": 0.0, "isotope": "177Hf", "quadrupole_coupling_size_MHz": 196, "highest_NQR_line_MHz": 41.9}, "Nb": {"Vzz_1e21_V_per_m2": 11.0, "asymmetry": 0.0, "Vzz_axis": "along c", "isotope": "93Nb", "quadrupole_coupling_size_MHz": 85.4, "highest_NQR_line_MHz": 14.2}, "Rh1": {"Vzz_1e21_V_per_m2": -2.43, "asymmetry": 0.0}, "Rh2": {"Vzz_1e21_V_per_m2": -5.42, "asymmetry": 0.0}}}, "ground_state": {"method": "r²SCAN", "program": "dft", "energy_above_hull_meV_per_atom": 43, "magnetic_order": "none"}, "notes_on_the_results": {"notes": ["By Löwdin's projections, Nb's d orbitals hold 4.47 electrons, and dxy + dx²−y² − (dxz + dyz)/2 − dz² is 0.00, with z along the axis of Vzz. These counts move charge from anions to cations, so they compare only between sites with like neighbours, and to about 0.03 electron. A positive imbalance makes Vzz more positive, but uneven p orbitals, which aren't counted, often outweigh it.", "At Hf1, Hf2, Hf3, Rh1 and Rh2, a coarser mesh of k-points may change the gradient by up to a quarter, or by 0.04 × 10²¹ V/m² where it is small."]}, "run_times": {"this_property": ["r²SCAN single point with electric field gradients (10 atoms, 2,352 k-points): 31 s on 16 vCPUs (AMD EPYC).", "r²SCAN single point with electric field gradients (10 atoms, 1,024 k-points): 53 s on 4 vCPUs (AMD EPYC).", "r²SCAN single point (10 atoms, 484 k-points): 37 s on 4 vCPUs (AMD EPYC).", "Together these used 14 vCPU-minutes."]}}